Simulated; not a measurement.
{"step": "Si–Si + H₂ → Si–H + H–Si", "site": "a vacancy of O", "place": "5.4 Å into the amorphous SiO₂ from interface 1, amorphous Hf₀.₅Zr₀.₅O₂ under amorphous SiO₂", "stack": "amorphous Hf₀.₅Zr₀.₅O₂ on amorphous SiO₂", "series": ["the step Si–Si + H₂ → Si–H + H–Si, at the O vacancy of amorphous SiO₂ in a stack of amorphous Hf₀.₅Zr₀.₅O₂ on amorphous SiO₂, by its depth at interface 1, amorphous Hf₀.₅Zr₀.₅O₂ under amorphous SiO₂", "Si–Si + H₂ → Si–H + H–Si, at the vacancy that O168 leaves in a stack of amorphous HfO₂ on amorphous SiO₂, and in stacks of the same bonding, by the share of Zr among Hf and Zr"], "model": "The clean cell has 225 atoms and is 11.0 × 11.0 Å in the plane. It repeats 12 Å of amorphous Hf₀.₅Zr₀.₅O₂ and 12 Å of amorphous SiO₂, with no vacuum. The periodic stack has 12 Å of amorphous Hf₀.₅Zr₀.₅O₂ and 12 Å of amorphous SiO₂, with two abrupt interfaces and no hydrogen. Both glasses were melted and quenched together, with walls to keep their cations from mixing, on the learned potential NEP89, and then annealed on the learned potential PET-MAD, while a restraint kept the layers from polarising along the normal. This one was chosen from 12 that r²SCAN relaxed, by their energies, gaps, built-in fields and odd coordinations. It was made with Hf, of which Zr then replaced half. r²SCAN aged it by keeping whichever of 483 local disturbances lowered it, and relaxed its atoms and its period at a fixed area. It is one model of many possible local structures.", "method": "Plane-wave PAW DFT in our DFT code, with waves that fade out about a cutoff of 510 eV and end at 561, the one k-point (¼, ¼, ¼) and 0.01 eV of Gaussian smearing. A model of springs sketched routes for this step, with its possible partners and the sides from which they meet. A learned potential followed those, and proposed 2 routes. The meta-GGA r²SCAN took a single point at each one's top, and relaxed the ends of each, with all atoms free in a fixed lattice. It ran a climbing-image nudged elastic band of five inner images on 1 of them. The screened hybrid HSE06 then relaxed that route's ends and band again. The values in the double range-separated hybrid HISS are single points on HSE06's structures. The values in r²SCAN+rVV10 and the GGA RPBE are single points on r²SCAN's structures. The periodic images of each stage's fitted dipole are removed by this study's own model of layered dielectrics. Every functional's start, top and end were solved with a search for lower electronic states. This is one step at one site of one model, and another mechanism can be lower. The energies have no vibrations, tunnelling or temperature.", "known_errors": "Against 10 measured activation energies of H₂'s reaction with dangling bonds and of the H's loss, with zero-point terms, HSE06 was 0.35 eV off on average (16% of their size). That missed our marks, but beat predicting no change between like cases. The others' mean misses were: HISS 0.36 eV (17%), r²SCAN 0.39 eV (18%). At the Si and Ge of a channel, its barriers counted from H₂ in the gas were on average 0.33 eV too low (21%), and its energies to free an H atom 0.48 eV too high (18%). Some of the measured barriers count from H₂ dissolved in the oxide, which could move that first error by 0.1 eV (6%) either way. Those are all in Si, SiGe, SiC or SiO₂, and no other material's, passivant's or step's energy was checked. In 162 cases drawn at random, a wider search from another seed found a top over 0.1 eV lower in r²SCAN for 11, by up to 1.05 eV (65% of its barrier). In 124 cases, VASP's r²SCAN barrier on the same structures differed by 0.01 eV on average (0.9%). A site alone was relaxed once from the clean stack's structure, with no search for lower forms. ", "notes": ["In r²SCAN another route's end, with the products placed otherwise, lies 0.88 eV under this one's, so the barrier from there is that much higher.", "The two paths differ in whether Hf28–O89 changes, so some of the functionals' spread may come from that."], "conventions": "The reaction energy is the end's less the start's. Each is this route's own local minimum, with the reactants or the products side by side, and their lowest form can lie well under it. Atoms keep their numbers in the clean stack, but for added ones and the site's own H, which follow those, and z runs across the layers. Each near atom is given in one periodic image, so a bond may cross the cell's edge. An IAO charge is an atom's charge in our DFT code's intrinsic atomic orbitals.", "bonds_in_HSE06": {"broken": ["Hf28–O89", "Si121–Si139", "H226–H227"], "formed": ["Si121–H227", "Si139–H226"]}, "barrier_eV": {"HSE06": 3.38, "HISS": 3.51, "r²SCAN": 3.3, "r²SCAN+rVV10": 3.27, "RPBE": 3.53}, "reverse_barrier_eV": {"HSE06": 1.76, "HISS": 1.88, "r²SCAN": 1.74, "r²SCAN+rVV10": 1.7, "RPBE": 1.94}, "reaction_energy_eV": {"HSE06": 1.62, "HISS": 1.63, "r²SCAN": 1.55, "r²SCAN+rVV10": 1.57, "RPBE": 1.59}, "eV over the neutral site alone and H₂ in the gas": {"start": {"HSE06": -0.02, "HISS": -0.02, "r²SCAN": -0.04, "r²SCAN+rVV10": -0.12, "RPBE": 0.04}, "top": {"HSE06": 3.36, "HISS": 3.48, "r²SCAN": 3.26, "r²SCAN+rVV10": 3.15, "RPBE": 3.57}, "end": {"HSE06": 1.6, "HISS": 1.61, "r²SCAN": 1.51, "r²SCAN+rVV10": 1.45, "RPBE": 1.63}}, "agreement_of_the_functionals": {"spread_of_the_barrier": "0.26 eV, or 8% of HSE06's barrier", "all_give_the_reaction_energy_one_sign": true}, "paths": {"HSE06": {"distance_along_it_angstrom": [0.0, 1.82, 3.84, 5.38, 7.23, 8.82, 11.33], "uncorrected_energy_eV": [0.0, 0.0, 0.02, 0.26, 3.38, 2.15, 1.62], "lengths_angstrom": {"Hf28–O89": [2.5, 2.5, 2.53, 2.62, 2.56, 2.73, 2.87], "Si121–Si139": [2.33, 2.33, 2.33, 2.35, 2.7, 3.01, 2.99], "Si121–H227": [4.48, 4.13, 3.61, 2.83, 1.73, 1.48, 1.46], "Si139–H226": [4.97, 4.53, 3.73, 2.84, 1.63, 1.49, 1.46], "H226–H227": [0.75, 0.75, 0.75, 0.74, 1.21, 2.17, 2.05]}}, "r²SCAN": {"distance_along_it_angstrom": [0.0, 1.93, 3.87, 5.63, 7.64, 9.32, 11.7], "uncorrected_energy_eV": [0.0, 0.01, 0.0, 0.17, 3.3, 2.04, 1.55], "lengths_angstrom": {"Si121–Si139": [2.33, 2.33, 2.33, 2.35, 2.7, 3.0, 2.99], "Si121–H227": [4.56, 4.2, 3.73, 2.98, 1.73, 1.48, 1.46], "Si139–H226": [5.09, 4.59, 3.97, 2.83, 1.64, 1.49, 1.46], "H226–H227": [0.74, 0.74, 0.74, 0.74, 1.21, 2.15, 2.06]}}}, "hydrogen's_vibrations_in_r²SCAN": {"moving_atoms_with_all_others_held": ["H226", "H227"], "harmonic_modes_per_cm": {"start": [83, 129, 194, 222, 262, 4399], "top": ["1035i", 889, 1044, 1177, 1605, 2080], "end": [699, 837, 1035, 1427, 2273, 2312], "H₂ in the gas": [4437]}, "zero_point_energy_to_add_eV": {"barrier": {"H": 0.093, "D": 0.066}, "top_over_H₂_in_the_gas": {"H": 0.15, "D": 0.1}, "reverse_barrier": {"H": -0.111, "D": -0.078}, "reaction_energy": {"H": 0.204, "D": 0.144}}}, "rates": {"about": "Estimates as (kT/h) exp(−barrier/kT), with any zero-point term above, and with no entropy or tunnelling. They are for atoms that already lie as at that end, so the supply of a reactant isn't in them. A barrier under 0.15 eV has none, nor has a path with no top between its ends, or an end that is held or that lies over a dip. The isotope ratio is from the harmonic partition functions of the modes above. An error of 0.1 eV is a factor of 18 at 125 °C, and of 6 at 400 °C.", "forward at 125 °C": {"log10_per_second": {"HSE06": -31.0, "HISS": -32.7, "r²SCAN": -30.0, "r²SCAN+rVV10": -29.6, "RPBE": -32.9}, "spread_in_decades": 3.3, "rate_over_that_with_D_for_every_moving_H": 1.4}, "forward at 400 °C": {"log10_per_second": {"HSE06": -12.9, "HISS": -13.8, "r²SCAN": -12.3, "r²SCAN+rVV10": -12.0, "RPBE": -14.0}, "spread_in_decades": 2.0, "rate_over_that_with_D_for_every_moving_H": 1.7}, "reverse at 125 °C": {"log10_per_second": {"HSE06": -8.0, "HISS": -9.5, "r²SCAN": -7.7, "r²SCAN+rVV10": -7.2, "RPBE": -10.2}, "spread_in_decades": 3.0, "rate_over_that_with_D_for_every_moving_H": 2.8}, "reverse at 400 °C": {"log10_per_second": {"HSE06": 0.8, "HISS": -0.1, "r²SCAN": 1.0, "r²SCAN+rVV10": 1.3, "RPBE": -0.5}, "spread_in_decades": 1.8, "rate_over_that_with_D_for_every_moving_H": 2.0}}, "electrons_in_HSE06": {"gap of amorphous Hf₀.₅Zr₀.₅O₂, eV": 5.31, "start": {"iao_charges": {"H226": 0.0, "H227": 0.0, "Si121": 1.38, "Si139": 1.4}, "localised orbitals over the valence edge of amorphous Hf₀.₅Zr₀.₅O₂": [{"eV": 0.12, "spin": "both", "filling": 1.0, "largest_shares": {"Si121": 0.23, "Si139": 0.22, "O217": 0.12, "O182": 0.1}}]}, "top": {"iao_charges": {"H226": -0.18, "H227": 0.03, "Si121": 1.47, "Si139": 1.45}, "localised orbitals over the valence edge of amorphous Hf₀.₅Zr₀.₅O₂": [{"eV": 1.44, "spin": "both", "filling": 1.0, "largest_shares": {"H226": 0.36, "H227": 0.13, "Si121": 0.12, "O156": 0.09}}]}, "end": {"iao_charges": {"H226": -0.2, "H227": -0.19, "Si121": 1.56, "Si139": 1.58}, "localised orbitals over the valence edge of amorphous Hf₀.₅Zr₀.₅O₂": [{"eV": -0.01, "spin": "both", "filling": 1.0, "largest_shares": {"H226": 0.22, "H227": 0.22, "O182": 0.16, "O156": 0.11}}]}}, "ends_in_HSE06": {"start": [{"atom": "H226", "bonds_angstrom": {"H227": 0.745}}, {"atom": "H227", "bonds_angstrom": {"H226": 0.745}}, {"atom": "Si121", "bonds_angstrom": {"O182": 1.617, "O165": 1.622, "O93": 1.633, "Si139": 2.331}, "bond_angles_degrees": [103.6, 105.0, 106.0, 109.9, 112.7, 119.1]}, {"atom": "Si139", "bonds_angstrom": {"O217": 1.618, "O156": 1.621, "O51": 1.638, "Si121": 2.331}, "bond_angles_degrees": [96.2, 105.6, 105.8, 111.3, 117.0, 120.0]}], "end": [{"atom": "H226", "bonds_angstrom": {"Si139": 1.46}}, {"atom": "H227", "bonds_angstrom": {"Si121": 1.458}}, {"atom": "Si121", "bonds_angstrom": {"H227": 1.458, "O182": 1.604, "O165": 1.618, "O93": 1.624}, "bond_angles_degrees": [95.8, 105.3, 106.6, 109.6, 116.1, 122.3]}, {"atom": "Si139", "bonds_angstrom": {"H226": 1.46, "O217": 1.618, "O156": 1.632, "O51": 1.633}, "bond_angles_degrees": [95.2, 105.7, 105.9, 105.9, 121.2, 124.2]}]}, "near_atoms_in_HSE06_angstrom": {"start": {"H227": [0.19, 3.77, 1.6], "H226": [-0.48, 3.87, 1.28], "Si139": [-0.47, -0.31, -1.41], "Si121": [1.63, 0.07, -0.47], "O165": [1.56, 0.98, 0.87], "O217": [-0.89, 1.24, -1.53], "O156": [-1.53, -1.15, -0.52], "O87": [-0.54, -2.02, 1.69], "O93": [2.54, -1.2, -0.02], "O182": [2.42, 0.96, -1.57], "O51": [-0.58, -0.92, -2.93], "Si147": [-1.58, -2.4, 0.49], "O111": [0.94, -2.82, -1.09], "Si123": [2.14, -2.76, 0.0], "Si151": [-0.79, 2.73, -2.11], "Si143": [2.65, 1.16, 2.04], "O201": [1.71, -3.25, 1.49], "O52": [0.74, 3.26, -2.24], "O45": [-1.76, 3.61, -1.15], "Si155": [3.38, 0.54, -2.79], "O196": [2.84, -0.96, -3.23], "Si129": [-1.73, -0.95, -4.08], "O57": [4.07, 0.46, 1.76], "O188": [2.87, 2.74, 2.26], "Si134": [2.01, -1.65, -4.43], "O58": [1.11, -0.57, -5.21], "O192": [3.23, 1.57, -4.0], "O53": [0.87, -5.36, -1.37], "O175": [0.96, 4.85, 4.24], "O176": [-1.64, 4.8, 4.24], "Hf28": [-4.37, 0.1, 7.22], "O89": [-4.03, 2.06, 8.73]}, "top, those over 0.1 Å from the start": {"H227": [0.0, 0.0, 0.0], "H226": [-1.14, 0.35, 0.2], "Si139": [-0.85, -0.28, -1.27], "O165": [1.72, 1.05, 0.87], "O217": [-0.83, 1.26, -1.8], "O156": [-1.71, -1.57, -0.74], "O87": [-0.5, -2.07, 1.55], "O182": [2.29, 0.89, -1.65], "O51": [-0.65, -0.92, -2.82], "Si147": [-1.56, -2.64, 0.45], "Si151": [-0.75, 2.78, -2.23], "Si143": [2.79, 1.19, 2.06], "O57": [4.17, 0.42, 1.78], "O188": [3.01, 2.76, 2.26], "O53": [1.03, -5.37, -1.43]}, "end, those over 0.1 Å from the start": {"H227": [1.15, 0.13, -1.82], "H226": [0.18, -0.68, -0.21], "Si139": [-0.83, -0.38, -1.22], "Si121": [2.06, 0.18, -0.68], "O165": [1.72, 1.03, 0.65], "O217": [-0.9, 1.24, -1.3], "O156": [-2.02, -1.25, -0.52], "O87": [-0.68, -2.05, 1.63], "O93": [2.62, -1.25, -0.15], "O182": [3.23, 0.97, -1.44], "O51": [-0.76, -0.89, -2.77], "Si147": [-1.74, -2.51, 0.47], "Si151": [-0.72, 2.67, -2.01], "Si143": [2.71, 1.16, 1.92], "O201": [1.64, -3.17, 1.45], "O52": [0.81, 3.18, -2.21], "O45": [-1.61, 3.69, -1.11], "Si155": [3.78, 0.54, -2.89], "O196": [3.06, -0.91, -3.28], "O57": [4.15, 0.48, 1.67], "Si134": [2.12, -1.64, -4.39], "O58": [1.16, -0.57, -5.11], "O192": [3.38, 1.6, -4.02], "Hf28": [-4.44, -0.01, 7.1], "O89": [-4.0, 2.23, 8.83]}}, "run_times": ["r²SCAN relaxation in our DFT code (225 atoms): 88 s on 16 vCPUs (AMD EPYC).", "r²SCAN single point with a search for lower states in our DFT code (225 atoms): 170 s on 16 vCPUs (AMD EPYC).", "sketches of the reaction's routes from a model of springs: 4 s on 2 vCPUs (AMD EPYC).", "searches for saddles and their ends with a learned potential, and not DFT (226 atoms): 30 s on one shared H100.", "r²SCAN single point in our DFT code, 2 runs (226 atoms): 42 to 55 s each on 16 vCPUs (AMD EPYC).", "r²SCAN relaxation of a reaction's end in our DFT code, 4 runs (226 atoms): 91 to 174 s each on 16 vCPUs (AMD EPYC, Intel Xeon).", "r²SCAN elastic band in our DFT code (226 atoms): 2,516 s on 16 vCPUs (Intel Xeon).", "r²SCAN single point with a search for lower states in our DFT code, 4 runs (224 to 226 atoms): 14 to 16 s each on one H100.", "r²SCAN relaxation of a reaction's end in our DFT code (224 atoms): 14 s on one H100.", "HSE06 relaxation in our DFT code (225 atoms): 561 s on 16 vCPUs (AMD EPYC).", "HSE06 single point with a search for lower states in our DFT code (225 atoms): 45 s on one H200.", "HSE06 relaxation of a reaction's end in our DFT code, 3 runs (224 to 226 atoms): 15 to 20 s each on one H100.", "HSE06 elastic band in our DFT code (226 atoms): 159 s on one H100.", "HSE06 single point with a search for lower states in our DFT code, 4 runs (224 to 226 atoms): 42 to 45 s each on one H100.", "HISS single point with a search for lower states in our DFT code, 4 runs (224 to 226 atoms): 60 to 63 s each on one H100.", "HISS single point with a search for lower states in our DFT code (225 atoms): 69 s on one H200.", "RPBE single point with a search for lower states in our DFT code, 4 runs (224 to 226 atoms): 10 to 11 s each on one H100.", "RPBE single point with a search for lower states in our DFT code (225 atoms): 173 s on 16 vCPUs (AMD EPYC 9755).", "r²SCAN+rVV10 single point with a search for lower states in our DFT code, 4 runs (224 to 226 atoms): 11 to 12 s each on one H100.", "r²SCAN+rVV10 single point with a search for lower states in our DFT code (225 atoms): 168 s on 16 vCPUs (Intel Xeon).", "r²SCAN displacements of hydrogen in our DFT code, 3 runs (226 atoms): 508 to 546 s each on 16 vCPUs (AMD EPYC 9755, Intel Xeon 6975P-C)."]}